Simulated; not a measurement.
{"formula": "YTiTaIr2", "space_group": "I-4m2", "property": "electric field gradients and quadrupole couplings", "method": {"name": "r²SCAN", "program": "dft", "known_error": "These runs use's own PAW data, which differ from the ground state's."}, "notes": ["The gradients are for atoms at rest. Vzz is the tensor's principal value of largest size. A coupling is the size of eQVzz/h, for the isotope's tabulated quadrupole moment Q (Stone, IAEA, INDC(NDS)-0833, 2021).", "Spin–orbit coupling is left out, which can move the gradients at and beside Ta and Ir. In our tests it moved some heavy elements' by next to nothing, and Bi's in Bi₂Se₃ by over half."], "caution": "Some of these results are doubtful; see the notes after them.", "values": {"sites": {"Y": {"Vzz_1e21_V_per_m2": 3.66, "asymmetry": 0.0}, "Ti": {"Vzz_1e21_V_per_m2": 3.98, "asymmetry": 0.0, "isotope": "49Ti", "quadrupole_coupling_size_MHz": 23.8, "highest_NQR_line_MHz": 5.09}, "Ta": {"Vzz_1e21_V_per_m2": 17.6, "asymmetry": 0.0, "isotope": "181Ta", "quadrupole_coupling_size_MHz": 1352, "highest_NQR_line_MHz": 290}, "Ir": {"Vzz_1e21_V_per_m2": -18.5, "asymmetry": 0.31, "Vzz_axis": "along c (towards a neighbouring Ir)", "isotope": "191Ir", "quadrupole_coupling_size_MHz": 365, "highest_NQR_line_MHz": 185}}}, "structure": {"cell": {"a": 4.337, "c": 10.532}, "sites": [["Y", "2a", 0, 0, 0], ["Ti", "2c", 0, 0.5, 0.25], ["Ta", "2d", 0, 0.5, 0.75], ["Ir", "4e", 0, 0, 0.3781]], "relaxed_in": "r²SCAN", "starting_structure": "a calculated one from the Alexandria database"}, "ground_state": {"method": "r²SCAN", "program": "dft", "energy_above_hull_meV_per_atom": null, "magnetic_order": "none"}, "notes_on_the_results": {"notes": ["By Löwdin's projections in the DFT code, Ir's d orbitals hold 7.94 electrons, and dxy + dx²−y² − (dxz + dyz)/2 − dz² is +0.01, with z along the axis of Vzz. These counts move charge from anions to cations, so they compare only between sites with like neighbours, and to about 0.03 electron. A positive imbalance makes Vzz more positive, but uneven p orbitals, which aren't counted, often outweigh it.", "The gradient at Ir is less sure than the known error says.", "At Y, Ti and Ta, a coarser mesh of k-points may change the gradient by up to a quarter, or by 0.04 × 10²¹ V/m² where it is small.", "The remaining notes are on the crystal's structure and ground state.", "We don't give the energy above the hull, which is in doubt."]}, "run_times": {"this_property": ["r²SCAN single point with electric field gradients (5 atoms, 4,000 k-points): 92 s on 4 vCPUs (Intel Xeon).", "r²SCAN single point with electric field gradients on a coarser k-mesh as a check (5 atoms, 1,944 k-points): 52 s on 4 vCPUs (Intel Xeon).", "r²SCAN single point (5 atoms, 864 k-points): 22 s on 4 vCPUs (AMD EPYC).", "Together these used 11 vCPU-minutes."]}}